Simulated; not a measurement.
{"formula": "Tl2HfSe3", "space_group": "P2_1/m", "property": "point defect", "of": {"defect": "As on Se's site", "site": ["Se", "2e", 0.6913, 0.25, 0.0139]}, "method": {"name": "HSE06 supercell at one k-point, with the atoms held where r²SCAN+rVV10 left them after a search in PBEsol, and corrected for its size", "program": "VASP 6.6.1, with our DFT code for the band gap and the permittivities, and pydefect 0.10.1 for the correction"}, "notes": ["Only the nearest neighbours are listed, so longer bonds may be left out.", "A shallow level's depth isn't the hybrid's own, since the model takes its mass and permittivity from the study in r²SCAN.", "The remaining notes are on the crystal's structure and ground state.", "Without spin–orbit coupling, a narrow gap in r²SCAN+rVV10 of a compound of Sb, Te, Hg or Tl can be too wide as well as too narrow.", "With spin–orbit coupling a gap in r²SCAN+rVV10 is usually too narrow, so it needn't be nearer the real one than the gap without."], "caution": "Some of these results are doubtful; see the notes after them.", "values": {"host_band_gap_eV": 1.02, "stable_charges": [0, -1], "transition_levels": [{"charges": "0/-1", "above_valence_band_eV": 0.0, "below_conduction_band_eV": 1.02, "kind": "shallow acceptor"}]}, "structure": {"cell": {"a": 8.146, "b": 3.882, "c": 10.623, "beta": 97.39}, "sites": [["Tl", "2e", 0.0639, 0.25, 0.1587], ["Tl", "2e", 0.7504, 0.25, 0.5038], ["Hf", "2e", 0.4101, 0.25, 0.8345], ["Se", "2e", 0.1307, 0.25, 0.69], ["Se", "2e", 0.4526, 0.25, 0.2891], ["Se", "2e", 0.6913, 0.25, 0.0139]], "relaxed_in": "r²SCAN+rVV10", "starting_structure": "a measured one from the Crystallography Open Database"}, "ground_state": {"method": "r²SCAN+rVV10", "program": "our DFT code", "energy_above_hull_meV_per_atom": 0, "magnetic_order": "none"}, "notes_on_the_results": {"notes": ["Charges from +1 to −1 were calculated, in a supercell of 48 atoms whose images lie 11.3 Å apart. There, at one mean-value k-point, away from Γ, VASP relaxed eleven defect structures with PBEsol, and then, with r²SCAN+rVV10, the best at each charge that the defect held. A relaxation stops, often at its first step in the second functional, once it is predicted to gain under 4 meV more in the first or 8 meV in the second, and that gain is counted. One that runs out of steps may have up to 50 meV left. The size correction (after Kumagai and Oba) uses a static permittivity of 21 to 29 by axis. Of three sites it is on the one that is lowest at a charge of −1, by 0.07 and 0.20 eV in PBEsol. Its other charges were started only there, and on another site its levels may differ.", "VASP then ran HSE06 on three of the defect's structures and on the perfect cell, with the atoms held. Those are the states that were stable in r²SCAN or might become so, and the hybrid hasn't tested any other charge. The valence-band top is the perfect cell's highest level, moved by r²SCAN's step from its k-point to the true top, and the gap of 1.0 eV is HSE06's by our DFT code. These values leave out spin–orbit coupling, which narrows the ground state's gap by 0.13 eV.", "As the Fermi level rises through the gap, the defect's charge goes from 0 to −1. (0/−1) is shallow: no deeper state of its hole was found, and a hydrogen-like model with a calculated band mass of 0.32 free-electron masses binds it by under 0.01 eV. No positive state was found to be stable in the gap (though the crossing (+1/−1) lies only 0.06 eV inside the valence band).", "Counting from the valence-band top, the study from r²SCAN+rVV10's energies, in the same gap, has (0/−1) shallow, under 0.01 eV from the valence-band top by a hydrogen-like model.", "At a charge of −1, it has 3 Hf at 2.67 to 2.73 Å and 1 Tl at 3.08 Å, where Se had 3 Hf at 2.72 to 2.78 Å and 1 Tl at 3.22 Å."], "on_the_method": {"known_error": "Only two deep acceptors' levels were checked, which were 0.06 and 0.13 eV deeper than measured."}}, "run_times": {"this_property": ["Our DFT code, r²SCAN single point, 2 runs (12 atoms): 16 s (30 k-points) and 35 s (120 k-points) on 4 vCPUs (AMD EPYC).", "Our DFT code, r²SCAN single point with band energies (12 atoms, 72 k-points, bands at 137 k-points): 18 s on 16 vCPUs (AMD EPYC).", "Our DFT code, r²SCAN single point with band energies (12 atoms, 72 k-points, bands at 28 k-points): 30 s on 4 vCPUs (AMD EPYC).", "Our DFT code, HSE06 single point with band energies (12 atoms, 48 k-points, bands at 1 k-point): 3.3 min on 16 vCPUs (AMD EPYC).", "Our DFT code, r²SCAN single point with band energies (12 atoms, 70 k-points, bands at 4 k-points): 19 s on 4 vCPUs (AMD EPYC).", "Our DFT code, r²SCAN DFPT Γ-point phonons, permittivity and Born charges with their ground state (12 atoms, 72 k-points, 270-point k-mesh for the density and further k-points of its own for the field's response): 11 s on one H100 GPU.", "pydefect, finite-size charge corrections, 14 runs: 2 s each on 4 vCPUs (AMD EPYC), summing to 28 s.", "Its runs, timed or not, include those on the perfect crystal, and the semilocal search for the defect's structures."]}}